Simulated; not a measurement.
{"formula": "BaAg2SnF8", "space_group": "P2/m", "property": "elastic stiffness", "method": {"name": "r²SCAN, from the stresses under strains of about 1% with the atoms relaxed, at 0 K", "program": "our DFT code", "known_error": "In our tests of r²SCAN on semiconductors and insulators without moments, the bulk modulus was typically 6% from the measured one (167 crystals), and the shear modulus 4%, mostly too high (57)."}, "notes": ["The constants are the independent ones, in Voigt's notation, with x along a and y in the plane of a and b.", "The first three moduli are a polycrystal's, as Hill's means of Reuss's and Voigt's bounds, and they give the sound speeds and the Debye temperature. The hydrostatic bulk modulus is a single crystal's, in the limit of zero pressure. The minimum conductivity is Cahill's estimate of what vibrations alone would carry in the same solid fully disordered, at high temperature, and isn't the crystal's.", "An elastically stable crystal can still have unstable vibrations.", "The values leave out spin–orbit coupling.", "The remaining notes are on the crystal's structure and ground state.", "r²SCAN puts Cu's and Ag's filled d levels too high, so such a compound's gap is typically 1 to 2 eV too narrow, and can close."], "caution": "Some of these results are doubtful; see the notes after them.", "structure": {"cell": {"a": 4.48, "b": 7.812, "c": 5.542, "beta": 97.31}, "sites": [["Ag", "2i", 0, 0.2487, 0], ["Ba", "1g", 0.5, 0, 0.5], ["Sn", "1h", 0.5, 0.5, 0.5], ["F", "2m", 0.0308, 0, 0.7558], ["F", "2n", 0.1166, 0.5, 0.2816], ["F", "4o", 0.3897, 0.3091, 0.7092]], "relaxed_in": "r²SCAN", "starting_structure": "a calculated one from the Alexandria database"}, "values": {"bulk_modulus_GPa": 42.2, "shear_modulus_GPa": 13.6, "young_modulus_GPa": 36.9, "poisson_ratio": 0.35, "elastically_stable": true, "elastic_constants_GPa": {"C11": 67.7, "C12": 36.4, "C13": 28.7, "C22": 116, "C23": 36.2, "C33": 60.1, "C44": 9.5, "C55": 11.4, "C66": 10.7, "C15": -9.6, "C25": -5.9, "C35": -12.6, "C46": -3.1}, "density_g_per_cm3": 5.38, "hydrostatic_bulk_modulus_GPa": 34.7, "bulk_modulus_bounds_GPa": [34.7, 49.6], "shear_modulus_bounds_GPa": [11.4, 15.8], "universal_anisotropy_index": 2.4, "bulk_over_shear_modulus": 3.1, "young_moduli_along_x_y_z_GPa": [48.3, 86.3, 36.5], "linear_compressibilities_along_x_y_z_per_TPa": [11.0, 1.48, 16.4], "longitudinal_sound_speed_km_per_s": 3.35, "transverse_sound_speed_km_per_s": 1.59, "mean_sound_speed_km_per_s": 1.79, "debye_temperature_K": 211, "minimum_lattice_thermal_conductivity_W_per_m_K": 0.57}, "ground_state": {"method": "r²SCAN", "program": "our DFT code", "energy_above_hull_meV_per_atom": 73, "magnetic_order": "none"}, "repeats": [{"of": "small strains", "report": ["VASP relaxed and strained the crystal again, in r²SCAN.", "Elastic constants in GPa (atoms relaxed under strains of about 1%, x along a and y in the plane of a and b): C₁₁ = 67.5, C₁₂ = 36.5, C₁₃ = 28.7, C₂₂ = 116, C₂₃ = 36.0, C₃₃ = 60.3, C₄₄ = 9.4, C₅₅ = 11.4, C₆₆ = 10.4, C₁₅ = −9.7, C₂₅ = −5.8, C₃₅ = −12.5, C₄₆ = −3.0.", "A polycrystal, by Hill's mean: bulk modulus 42.2 GPa, shear modulus 13.5 GPa, Young's modulus 36.7 GPa, Poisson's ratio 0.35. The crystal is so anisotropic that the mean is only a rough guide, since Reuss's and Voigt's bounds put the bulk modulus between 34.7 and 49.6 GPa and the shear modulus between 11.4 and 15.7 GPa."], "run_times": {"this_calculation": ["The learned potential PET-OMat, finite-difference Hessian to precondition DFT's relaxation, 9 runs (12 atoms): 11 to 14 s each on 4 vCPUs (AMD EPYC), summing to 1.9 min."]}}], "notes_on_the_results": {"notes": ["The crystal is so anisotropic that its polycrystal's moduli are only a rough guide."]}, "run_times": {"this_property": ["Our DFT code, r²SCAN relaxation in a fixed cell for the elastic constants, 9 runs (12 atoms, 108 k-points): from 10 s to 18 s (both of those: 4 steps) on 16 vCPUs (AMD EPYC), summing to 2.0 min."]}}